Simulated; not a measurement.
{"formula": "Tb3Ru2Ge3", "space_group": "Cmcm", "property": "plasma frequency and Fermi velocity", "method": {"name": "r²SCAN", "program": "Our DFT code and BoltzTraP2 26.3.1", "known_error": "In our tests on 28 metals, its plasma frequencies missed the measured ones by 13% in the median and were mostly too high, most of all in the magnets Fe and FeSn, at 1.7 and 2.6 times the measured."}, "notes": ["BoltzTraP2 interpolated the bands from 836 irreducible k-points. The sums over the Fermi surface are at 300 K, without spin–orbit coupling. The plasma frequency is Drude's, unscreened. All electrons are taken to have one mean free path λ, which isn't calculated. Correlations that make electrons heavier are left out.", "The remaining notes are on the crystal's structure and ground state.", "Tb is calculated as trivalent, with its 4f electrons held in the core, so their moment and levels are left out. Its PAW file is pslibrary's, regenerated with an added f projector that was set by agreement with VASP."], "structure": {"cell": {"a": 4.248, "b": 10.872, "c": 13.965}, "sites": [["Tb", "4c", 0, 0.1457, 0.25], ["Tb", "8f", 0, 0.4206, 0.1126], ["Ru", "8f", 0, 0.286, 0.5817], ["Ge", "4c", 0, 0.8339, 0.25], ["Ge", "8f", 0, 0.118, 0.0405]], "relaxed_in": "r²SCAN", "starting_structure": "a calculated one from the Materials Project"}, "values": {"plasma_frequency_eV": 2.14, "rms_fermi_velocity_1e5_m_per_s": 2.91, "resistivity_times_mean_free_path_1e-16_ohm_m2": 33.6, "lowest_plasma_frequency_eV": 1.74, "highest_plasma_frequency_eV": 2.69, "resistivity_times_mean_free_path_along_best_axis_1e-16_ohm_m2": 22.9, "resistivity_times_mean_free_path_along_worst_axis_1e-16_ohm_m2": 45.7}, "ground_state": {"method": "r²SCAN", "program": "our DFT code", "energy_above_hull_meV_per_atom": 18, "magnetic_order_without_4f_moments": "none"}, "notes_on_the_results": {"notes": ["The plasma frequency is 2.69 eV along a, 1.86 along c and 1.74 along b, with a root mean square of 2.14. On their own k-mesh, these sums have 0.42 states per eV and atom at the Fermi level.", "The resistivity times λ is 22.9 × 10⁻¹⁶ Ω m² along a, 42.1 along c and 45.7 along b, with a harmonic mean of 33.6."]}, "run_times": {"this_property": ["Our DFT code, r²SCAN single point with band energies, 7 runs (16 atoms, 180 k-points): from 16 s (bands at 60 k-points) to 62 s (bands at 836 k-points) on 16 vCPUs (AMD EPYC), summing to 4.3 min.", "BoltzTraP2, band interpolation and Boltzmann transport, 4 runs (16 atoms): from 3 s (8 bands, 60 irreducible k-points) to 6 s (9 bands, 836 irreducible k-points) on 4 vCPUs, summing to 15 s.", "Together these used 70 vCPU-minutes."]}}